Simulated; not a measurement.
{"formula": "Sc2MgGa2", "space_group": "P4/mbm", "property": "surface energy and work function", "of": {"face": "(1 1 0)", "terminations": ["2 Mg, with Sc at 0.77 Å beneath it as cut", "Sc, with Ga at 0.49 Å beneath it as cut"]}, "method": {"name": "r²SCAN on a slab", "program": "dft", "known_error": "In our r²SCAN tests, work functions were 0.2 eV too low on average and up to 0.7 (37 faces of 16 crystals), and five elements' mean surface energies within 21% of measurement; compounds' are untested."}, "notes": ["The surface stress is rough: in our test on one face of a metal, it went from 0.8 to 1.9 N/m with the mesh and the thickness.", "The cut breaks 20.3 Sc–Mg (3.28 Å), 10.1 Mg–Ga (2.82 Å) and 10.1 Sc–Ga (2.82 Å) bonds per nm², for the two new faces together.", "The slab's two sides differ, so its energy and stress are their means, and any pair of numbers is in the order of the terminations.", "The slab is bare and stoichiometric. A learned potential (PET-OMat) chose its cut and starting positions, from which r²SCAN relaxed it, with its middle held. A reconstruction may have been missed, and no other thickness was tried."], "structure": {"cell": {"a": 7.135, "c": 3.907}, "sites": [["Sc", "4g", 0.1732, 0.6732, 0], ["Mg", "2b", 0, 0, 0.5], ["Ga", "4h", 0.3754, 0.8754, 0.5]], "relaxed_in": "r²SCAN", "starting_structure": "a measured one from the Crystallography Open Database", "slab": {"atoms": 30, "thickness_A": 15.1, "surface_cell": {"a": 3.91, "b": 10.09, "gamma": 90.0}}}, "values": {"mean_surface_energy_J_per_m2": 1.48, "work_function_eV": [3.6, 3.21], "mean_tensile_surface_stress_averaged_over_directions_N_per_m": 0.4, "outer_atoms_move_out_from_slab_middle_A": [{"Mg": -0.07}, {"Sc": -0.31}]}, "ground_state": {"method": "r²SCAN", "program": "dft", "energy_above_hull_meV_per_atom": 0, "magnetic_order": "none"}, "notes_on_the_results": {"notes": ["Another cut of this face gives 1.48 J/m²."]}, "run_times": {"this_property": ["The learned potential PET-OMat, first guess at the structure, which DFT may not use (10 atoms): 12 s on 4 vCPUs (AMD EPYC).", "The learned potential PET-OMat, screening and relaxations of candidate slabs, 3 runs (at most 112 atoms): from 49 s (1 face) to 4.7 min (11 faces) on 16 vCPUs, summing to 6.3 min.", "r²SCAN relaxation in a fixed cell, 5 runs (cell with vacuum): from 41 s (20 atoms, 60 k-points, 5 steps) to 75 s (50 atoms, 24 k-points, 6 steps) on 16 vCPUs (AMD EPYC), summing to 5.2 min.", "r²SCAN single point, 8 runs: from 21 s (10 atoms, 1,120 k-points) to 1.8 min (50 atoms, 48 k-points, cell with vacuum) on 16 vCPUs, summing to 6.8 min.", "r²SCAN single point (10 atoms, 1,200 k-points): 91 s on 4 vCPUs (AMD EPYC).", "Together these used 5.0 vCPU-hours.", "These runs were for 5 cuts of its faces together."]}}